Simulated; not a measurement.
{"formula": "Ce2Fe12P7", "space_group": "P-6", "property": "plasma frequency and Fermi velocity", "method": {"name": "r²SCAN", "program": "The DFT code and BoltzTraP2 26.3.1", "known_error": "In our tests on 28 metals, its plasma frequencies missed the measured ones by 13% in the median and were mostly too high, most of all in the magnets Fe and FeSn, at 1.7 and 2.6 times the measured."}, "notes": ["BoltzTraP2 interpolated the bands from 260 irreducible k-points. The sums over the Fermi surface are at 300 K, without spin–orbit coupling. The plasma frequency is Drude's, unscreened. All electrons are taken to have one mean free path λ, which isn't calculated. Correlations that make electrons heavier are left out.", "These are the figures of the magnetic order that is given, and can change much with that order.", "Where Ce's 4f states lie at the Fermi level, their correlation can make the real velocity and plasma frequency far lower.", "The remaining notes are on the crystal's structure and ground state.", "r²SCAN leaves the 4f electron of trivalent Ce at the Fermi level, which can make an insulator a metal. A partly filled 4f shell has several states in r²SCAN, and a calculation can end in one that is up to 0.1 eV per atom above the lowest. r²SCAN puts the magnetic metals Cr, Fe and Co too low in energy beside many of their compounds, so one that has been made can seem unstable, most of all where that element is among its competing phases.", "r²SCAN can give a metal moments that are too large, or that the real one lacks, and can choose the wrong order."], "caution": "Some of these results are doubtful; see the notes after them.", "structure": {"cell": {"a": 8.994, "c": 3.74}, "sites": [["Ce", "1a", 0, 0, 0], ["Ce", "1d", "1/3", "2/3", 0.5], ["Fe", "3j", 0.0888, 0.3937, 0], ["Fe", "3j", 0.3893, 0.2084, 0], ["Fe", "3k", 0.0471, 0.7649, 0.5], ["Fe", "3k", 0.5517, 0.1209, 0.5], ["P", "1e", "2/3", "1/3", 0], ["P", "3j", 0.0781, 0.6425, 0], ["P", "3k", 0.2647, 0.0399, 0.5]], "relaxed_in": "r²SCAN", "starting_structure": "a calculated one from the Materials Project"}, "values": {"plasma_frequency_eV": 0.95, "rms_fermi_velocity_1e5_m_per_s": 1.34, "resistivity_times_mean_free_path_1e-16_ohm_m2": 90.8, "lowest_plasma_frequency_eV": 0.44, "highest_plasma_frequency_eV": 1.53, "resistivity_times_mean_free_path_along_best_axis_1e-16_ohm_m2": 39.2, "resistivity_times_mean_free_path_along_worst_axis_1e-16_ohm_m2": 264, "spin_polarisation_of_current_percent": 1}, "ground_state": {"method": "r²SCAN", "program": "dft", "energy_above_hull_meV_per_atom": 38, "magnetic_order": "ferrimagnetic", "kind_of_order_is_decided_in_this_method": false}, "notes_on_the_results": {"notes": ["The plasma frequency is 0.44 eV in the ab plane and 1.53 along c, with a root mean square of 0.95.", "The resistivity times λ is 264 × 10⁻¹⁶ Ω m² in the ab plane and 39.2 along c, with a harmonic mean of 90.8.", "The mean plasma frequency is 0.68 eV for the majority spin and 0.67 eV for the minority spin, which add in squares. In these sums the two spins have 0.06 and 0.19 states per eV and atom, with root-mean-square velocities of 1.99 and 1.07 × 10⁵ m/s. With one relaxation time, the current's spin polarisation is 1%, in favour of the majority spin.", "Its free electrons move almost only along one direction. Such a metal often opens a gap by a Peierls distortion, which needs a larger cell or less symmetry than the relaxation allows.", "The remaining notes are on the crystal's structure and ground state.", "The magnetic order is undecided, since the lowest states are too close to rank with confidence."]}, "run_times": {"this_property": ["r²SCAN single point with band energies, 5 runs (21 atoms, 468 k-points, spin-polarised): from 62 s (bands at 42 k-points) to 3.0 min (bands at 320 k-points) on 16 vCPUs (AMD EPYC), summing to 10 min.", "BoltzTraP2, band interpolation and Boltzmann transport, 3 runs (21 atoms, 23 bands): from 6 s (42 irreducible k-points) to 7 s (260 irreducible k-points) on 4 vCPUs (AMD EPYC), summing to 20 s.", "Together these used 2.7 vCPU-hours."]}}